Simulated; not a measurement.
{"formula": "Sr2CuO2Br2", "space_group": "I4/mmm", "property": "the electronic and static permittivities, Born charges and optical vibrations at Γ", "method": {"name": "the dielectric response, starting from the crystal as relaxed in r²SCAN+D3", "program": "our DFT code", "run_in": "PBEsol+U", "as_run": ["Perturbation theory here doesn't take r²SCAN+D3 with spin, so the crystal was relaxed again in PBEsol+U, with a U of 7 eV on Cu. Its cell is then 0.3% smaller, and its gap on the k-mesh is 0.78 eV."], "in_general": "Perturbation theory gives the electronic permittivity and Born charges, without dispersion corrections. Where it can't take the ground state's functional, the crystal is relaxed in another. Harmonic vibrations give the ions' part. Against measurements, r²SCAN's electronic permittivity was typically 5% off (HSE06's 2%), at worst 31% high or 66% low, and the top frequency 3%. Across 120 crystals, r²SCAN's static permittivity was typically 4% off below 20, and 21% above. Our DFT code gives the electrons' response and force constants. A repeat uses VASP. Our own scripts take slopes where VASP gives only forces or Berry phases, impose symmetry and sum rules, find the modes, and apply Gonze and Lee's formulas.", "caveats": ["In our tests on other crystals, without a U, PBEsol's electronic permittivity was typically 10% above measurement, and more at narrow gaps."]}, "notes": ["Our DFT code calculated the response to a field and the vibrations at Γ by perturbation theory in PBEsol+U, for the relaxed crystal, in its magnetic order and averaged over that order's domains."], "values": {"electronic_permittivity": 5.35, "static_permittivity": 10.6, "refractive_index": 2.313, "birefringence": 0.421, "lowest_optical_vibration_at_Γ_in_cm⁻¹": 71, "highest_vibration_at_Γ_without_the_longitudinal_shift_in_cm⁻¹": 500, "highest_vibration_at_Γ_with_the_longitudinal_shift_in_cm⁻¹": 542}, "structure": {"cell": {"a": 3.969, "c": 17.293}, "sites": [["Sr", "4e", 0, 0, 0.4036], ["Cu", "2a", 0, 0, 0], ["O", "4c", 0, 0.5, 0], ["Br", "4e", 0, 0, 0.1773]], "relaxed_in": "r²SCAN+D3", "starting_structure": "a calculated one from the Materials Project"}, "notes_on_the_results": {"notes": ["Perturbation theory here doesn't take r²SCAN+D3 with spin, so the crystal was relaxed again in PBEsol+U, with a U of 7 eV on Cu. Its cell is then 0.3% smaller, and its gap on the k-mesh is 0.78 eV. In our tests on other crystals, without a U, PBEsol's electronic permittivity was typically 10% above measurement, and more at narrow gaps.", "Electronic permittivity ε∞, with the ions held: 5.98 in the plane of a and b and 4.10 along c, with a mean of 5.35. Well below the gap and above the vibrations, the mean gives a refractive index of 2.313, and the birefringence is 0.421, with the lower index for a field along c.", "Born charges in e, as means over directions: Sr +2.45, Cu +2.12 (principal values +1.11, +2.62 and +2.62), O −2.27 (principal values −3.29, −1.85 and −1.66), Br −1.24.", "Static permittivity, with the ions free and the cell held: 11.2 in the plane of a and b and 9.24 along c, with a mean of 10.6. Of the 5.20 that the ions add to the mean, 1.25 comes from the vibration at 164 cm⁻¹ (kinetic energy 47% Sr and 40% Cu), 1.12 from that at 100 cm⁻¹ (59% Br, 25% Cu and 15% Sr) and 0.97 from that at 313 cm⁻¹ (86% O and 13% Cu). The polar vibrations' mean frequency, weighted by what each adds and taken over inverse squares, is 146 cm⁻¹.", "Optical vibrations at Γ, without the longitudinal shift, in cm⁻¹: 71 (×2), 100*, 104, 106* (×2), 130*, 133 (×2), 164* (×2), 197, 230, 313* (×2), 344*, 500* (×2). Those marked * are infrared-active. The lowest one's kinetic energy is 62% Br and 38% Sr, and the highest one's 89% O and 11% Cu. With the field that a long polar wave brings, the highest frequency in any direction is 542 cm⁻¹."]}, "run_times": {"this_calculation": ["Our DFT code, PBEsol+U single point, 5 runs (14 atoms, spin-polarised): from 6 s (24 k-points, light settings) to 46 s (192 k-points) on 4 vCPUs (AMD EPYC), summing to 85 s.", "Our DFT code, PBEsol+U search for the lowest filling of the orbitals, 2 runs (14 atoms, 15 k-points, spin-polarised, light settings): 4 to 7 s each on 4 vCPUs (AMD EPYC).", "Our DFT code, PBEsol+U relaxation, 2 runs (14 atoms, spin-polarised): 34 s (189 k-points, 2 steps) and 39 s (75 k-points, 10 steps) on 16 vCPUs.", "Our DFT code, PBEsol+U single point with band energies, 2 runs (14 atoms, 189 k-points, spin-polarised): 11 s (bands at 35 k-points) and 16 s (bands at 101 k-points) on 16 vCPUs (AMD EPYC).", "Our DFT code, PBEsol+U DFPT Γ-point phonons, permittivity and Born charges with their ground state (14 atoms, 120 k-points, 640-point k-mesh for the field's response in a reduced basis, spin-polarised): 13 min on 16 vCPUs (Intel Xeon).", "Together these used 4.0 vCPU-hours."]}}